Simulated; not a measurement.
{"formula": "Sr3VSi2O8", "space_group": "P-3m1", "property": "phonon spectrum", "method": {"name": "harmonic phonons by finite displacements in r²SCAN+U", "program": "Our DFT code for the forces and phonopy 4.13 for the interpolation, with our own scripts for the force constants and sums", "known_error": "In our tests of r²SCAN, 11 of 136 crystals with a measured structure had an imaginary mode, and in 7 crystals whose lowest mode was at 20i to 73i cm⁻¹, VASP's lay within 9 cm⁻¹ of it."}, "notes": ["The force constants are from frozen waves at 6 distinct wavevectors, on a superlattice that is at least 10 Å across.", "Its magnetic state has less symmetry than its space group, as has any distortion that comes with it, which can split modes, and where it makes two kinds of one named point, the softer is listed.", "The LO–TO splitting is from Born charges and ε∞ found by perturbation theory in our DFT code with PBEsol+U, on the crystal as relaxed in PBEsol+U, with a U of 2.4 eV on V, so the longitudinal modes and the highest frequency are less sure than the rest.", "The optical frequencies at Γ are without the shift of the longitudinal modes.", "The zone's boundary is listed only where a wave doubles the cell.", "The dispersion's lines are in the reciprocal axes of the conventional cell, and run from Γ up to the wave that doubles the primitive cell. A point with * is interpolated, which is least sure for the lowest branches, and can make a real mode imaginary. At ζ = 0 the longitudinal modes have their shift for that direction. The moments make some equivalent directions unlike. Each line is only one of those, and its indices don't say which.", "A negative frequency is an imaginary one.", "The remaining notes are on the crystal's structure and ground state.", "In our tests on oxides, the gap in r²SCAN with a U missed measured ones by 0.5 eV on average, and was about as often too wide as too narrow.", "r²SCAN+U can choose the wrong magnetic order, or give one to a crystal that really has none."], "caution": "Some of these results are doubtful; see the notes after them.", "values": {"has_imaginary_modes": true, "most_imaginary_frequency_cm-1": -71, "most_imaginary_at": "A", "highest_frequency_cm-1": 1120, "optical_frequencies_at_gamma_cm-1": [-52, -52, 89, 90, 90, 130, 130, 133, 133, 146, 148, 148, 148, 152, 202, 213, 213, 269, 270, 291, 349, 364, 364, 371, 371, 500, 500, 505, 505, 505, 546, 884, 884, 889, 889, 891, 908, 1034, 1037], "highest_longitudinal_frequency_at_gamma_cm-1": 1114, "frequencies_at_zone_boundary_cm-1": {"A": [-71, -70, 71, 71, 90, 106, 106, 115, 115, 139, 147, 148, 148, 148, 152, 165, 182, 182, 183, 188, 285, 286, 319, 364, 364, 368, 368, 378, 494, 494, 510, 510, 510, 540, 884, 885, 888, 888, 906, 906, 1039, 1120], "L": [-25, 68, 95, 97, 111, 111, 123, 124, 127, 149, 150, 151, 162, 191, 199, 208, 224, 227, 227, 250, 255, 274, 286, 304, 338, 352, 371, 406, 489, 497, 502, 505, 523, 539, 884, 887, 888, 891, 909, 968, 1040, 1043], "M": [33, 51, 69, 98, 100, 116, 121, 126, 127, 141, 143, 146, 154, 163, 193, 213, 224, 227, 231, 247, 256, 277, 284, 303, 329, 359, 385, 388, 486, 514, 518, 521, 527, 530, 884, 888, 888, 888, 905, 991, 1026, 1026]}, "dispersion_cm-1": {"(ζ, 0, 0)": {"ζ = 0": [-52, 0, 0, 0, 41, 89, 90, 90, 130, 130, 133, 138, 146, 148, 148, 152, 202, 206, 213, 213, 270, 291, 308, 349, 364, 364, 371, 384, 500, 505, 505, 505, 515, 546, 884, 889, 889, 891, 908, 970, 1034, 1037], "ζ = 1/4*": [-30, 58, 58, 77, 91, 94, 116, 119, 131, 137, 139, 145, 151, 153, 167, 186, 196, 205, 207, 229, 261, 279, 320, 322, 350, 366, 377, 382, 489, 506, 515, 516, 521, 539, 884, 887, 888, 895, 901, 982, 1031, 1031], "ζ = 1/2": [33, 51, 69, 98, 100, 116, 121, 126, 127, 141, 143, 146, 154, 163, 193, 213, 224, 227, 231, 247, 256, 277, 284, 303, 329, 359, 385, 388, 486, 514, 518, 521, 527, 530, 884, 888, 888, 888, 905, 991, 1026, 1026]}, "(ζ, ζ, 0)": {"ζ = 0": [-52, 0, 0, 0, 41, 89, 90, 90, 130, 130, 133, 138, 146, 148, 148, 152, 202, 206, 213, 213, 270, 291, 308, 349, 364, 364, 371, 384, 500, 505, 505, 505, 515, 546, 884, 889, 889, 891, 908, 970, 1034, 1037], "ζ = 1/3*": [42, 42, 54, 102, 115, 115, 124, 124, 129, 140, 156, 157, 188, 194, 205, 205, 220, 220, 232, 232, 236, 261, 294, 294, 358, 358, 360, 388, 497, 514, 514, 515, 531, 531, 883, 883, 896, 896, 901, 988, 1025, 1025], "ζ = 1/2": [33, 51, 69, 98, 100, 116, 121, 126, 127, 141, 143, 146, 154, 163, 193, 213, 224, 227, 231, 247, 256, 277, 284, 303, 329, 359, 385, 388, 486, 514, 518, 521, 527, 530, 884, 888, 888, 888, 905, 991, 1026, 1026]}, "(0, 0, ζ)": {"ζ = 0": [-52, -52, 0, 0, 0, 89, 90, 90, 130, 130, 133, 133, 148, 148, 148, 152, 153, 213, 213, 247, 269, 270, 291, 364, 364, 371, 371, 402, 500, 500, 505, 505, 522, 546, 884, 884, 889, 889, 897, 908, 1037, 1114], "ζ = 1/4*": [-63, -62, 45, 45, 85, 90, 100, 100, 122, 122, 139, 139, 149, 149, 152, 156, 168, 198, 198, 221, 278, 279, 307, 364, 364, 370, 370, 391, 496, 496, 508, 508, 516, 543, 884, 884, 888, 888, 901, 908, 1038, 1117], "ζ = 1/2": [-71, -70, 71, 71, 90, 106, 106, 115, 115, 139, 147, 148, 148, 148, 152, 165, 182, 182, 183, 188, 285, 286, 319, 364, 364, 368, 368, 378, 494, 494, 510, 510, 510, 540, 884, 885, 888, 888, 906, 906, 1039, 1120]}}, "density_of_states": {"bin_width_cm-1": 100, "percent_of_modes": [8, 29, 15, 12, 4, 10, 0, 0, 10, 5, 5, 0], "percent_imaginary": 1.6}, "mean_frequency_cm-1": null, "zero_point_energy_meV_per_atom": null, "vibrational_entropy_J_per_K_mol_atoms": null, "isochoric_heat_capacity_J_per_K_mol_atoms": null}, "structure": {"cell": {"a": 5.474, "c": 6.98}, "sites": [["Sr", "1a", 0, 0, 0], ["Sr", "2d", "1/3", "2/3", 0.3424], ["V", "1b", 0, 0, 0.5], ["Si", "2d", "1/3", "2/3", 0.7832], ["O", "2d", "1/3", "2/3", 0.0112], ["O", "6i", 0.1741, 0.8259, 0.6914]], "relaxed_in": "r²SCAN+U (U = 1 eV on V)", "starting_structure": "a calculated one from the Alexandria database"}, "ground_state": {"method": "r²SCAN+U", "program": "our DFT code", "energy_above_hull_meV_per_atom": 4, "magnetic_order": "antiferromagnetic"}, "notes_on_the_results": {"notes": ["There are imaginary modes at 4 of the 6 wavevectors that were calculated. The lowest calculated mode is 71i cm⁻¹ at A. It has 52% of its kinetic energy on O and 47% on Sr, and moves the atoms mostly perpendicular to c. O moves furthest. So the crystal would distort at 0 K, unless zero-point motion prevents it. Heat can make such a structure stable, which harmonic phonons can't show.", "The sums over the modes don't count as values, since they need every mode to be real. With every imaginary mode, which is 1.6% of all, taken as a real one of the same size, the sums over the zone give a mean frequency of 382 cm⁻¹, a zero-point energy of 71.1 meV per atom, and at 298 K an entropy of 22.4 and a heat capacity of 18.5 J/(K·mol of atoms). The lowest gap in the spectrum runs from 406 to 486 cm⁻¹.", "The forces are those of its calculated antiferromagnetic order at 0 K."]}, "run_times": {"this_property": ["Our DFT code, r²SCAN+U single point, 117 runs (spin-polarised): from 14 s (28 atoms, 64 k-points) to 60 s (56 atoms, 32 k-points) on 16 vCPUs (AMD EPYC), summing to 68 min.", "Our DFT code, PBEsol+U single point (28 atoms, 32 k-points, spin-polarised): 22 s on 4 vCPUs (AMD EPYC).", "Our DFT code, PBEsol+U single point (28 atoms, 120 k-points, spin-polarised): 16 s on 16 vCPUs (AMD EPYC).", "Our DFT code, PBEsol+U relaxation (28 atoms, 32 k-points, spin-polarised, 6 steps): 14 s on 16 vCPUs (AMD EPYC).", "Our DFT code, PBEsol+U single point with band energies, 2 runs (28 atoms, 120 k-points, spin-polarised): 18 s (bands at 10 k-points) and 28 s (bands at 75 k-points) on 16 vCPUs (AMD EPYC).", "Our DFT code, PBEsol+U DFPT permittivity and Born charges with their ground state (28 atoms, 48 k-points, further k-points of its own for the field's response, spin-polarised): 51 s on 16 vCPUs (AMD EPYC).", "phonopy, phonon spectrum and thermal properties from given force constants (14 atoms): 7 s on 4 vCPUs (AMD EPYC).", "phonopy, phonon density of states from given force constants (14 atoms): 4 s on 4 vCPUs (AMD EPYC).", "phonopy, phonon dispersion from given force constants (14 atoms): 2 s on 4 vCPUs (AMD EPYC).", "Together these used 19 vCPU-hours."]}}